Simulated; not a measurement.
{"formula": "PtSe4", "space_group": "P2_1/c", "property": "Seebeck coefficient against doping and temperature", "of": {"carriers": "electrons"}, "method": {"name": "Boltzmann equation at a constant relaxation time, on HSE06's bands with spin–orbit coupling, as our own script fitted them to its levels and r²SCAN's", "program": "The DFT code and BoltzTraP2 26.3.1", "known_error": "In our tests on five undoped semimetals at 300 K, it had the wrong sign in two, and missed the measured coefficients by 8 to 79 μV/K, while it gave another, Fe₂VAl, a false gap of about 1 eV. In later tests with the DFT code on ScAs and WSi₂, whose bands overlap by over 1 eV, it had the right signs, and missed their small coefficients by up to 7 μV/K. Our only test on a doped crystal whose bands overlap by over 0.1 eV in r²SCAN was Cu₃SbSe₄, which is really a semiconductor, and there it missed measured coefficients by up to 370 μV/K."}, "notes": ["BoltzTraP2 interpolated the bands from 772 k-points that symmetry leaves distinct, and misses further points near the edges by about 4 meV.", "Each mass is that of one parabolic band with as many electrons and the same conductivity or Seebeck coefficient. Those are of the electrons alone, and count the undoped crystal's own among them.", "The values without an axis are for grains of all orientations side by side. In so low a symmetry the axes are the conductivity's principal ones, which are found anew at each doping and temperature.", "While one sign of carrier conducts, the coefficient depends on how the relaxation time changes with energy, and not on its length. The second set of values has scattering in proportion to the density of states, which in doped crystals missed measurements by more, nearly always falling short, and sometimes had the wrong sign. Among undoped semimetals it had the measured sign in CoSi, NbP, NbAs, TaAs and ScAs, but on r²SCAN's bands not in Fe₂VAl.", "Doping only moves the Fermi level in the static crystal's bands, which is crude at 10²¹ per cm³. Phonon drag and polarons are left out, and whether the crystal can be so doped or so heated isn't calculated."], "caution": "Some of these results are doubtful; see the notes after them.", "structure": {"cell": {"a": 6.639, "b": 4.978, "c": 6.886, "beta": 91.82}, "sites": [["Pt", "2a", 0, 0, 0], ["Se", "4e", 0.2007, 0.1945, 0.2816], ["Se", "4e", 0.2866, 0.6763, 0.9822]], "relaxed_in": "r²SCAN+rVV10", "starting_structure": "a calculated one from the Alexandria database"}, "values": {"net_doping_per_cm3": [1e+18, 1e+19, 1e+20, 1e+21], "seebeck_coefficient_microvolt_per_K": {"300 K": [-7, -10, -38, -38], "600 K": [-14, -18, -47, -69], "900 K": [-13, -15, -38, -87]}, "seebeck_coefficient_with_scattering_by_density_of_states_microvolt_per_K": {"300 K": [-1, -4, -31, 14], "600 K": [4, 2, -13, 7], "900 K": [12, 12, 5, 1]}, "seebeck_coefficient_by_axis_microvolt_per_K": {"best conducting": {"300 K": [-10, -16, -53, -37], "600 K": [-13, -18, -62, -67], "900 K": [-9, -12, -44, -87]}, "second": {"300 K": [1, -2, -30, -48], "600 K": [6, 3, -27, -84], "900 K": [22, 19, -3, -103]}, "third": {"300 K": [-14, -13, -22, -28], "600 K": [-43, -43, -48, -56], "900 K": [-67, -68, -71, -69]}}, "conductivity_over_relaxation_time_1e18_per_ohm_m_s": {"300 K": [10, 10, 11, 45], "600 K": [14, 14, 15, 42], "900 K": [19, 19, 20, 39]}, "conductivity_over_relaxation_time_by_axis_1e18_per_ohm_m_s": {"best conducting": {"300 K": [12, 12, 14, 59], "600 K": [17, 17, 18, 55], "900 K": [23, 23, 24, 50]}, "second": {"300 K": [10, 11, 11, 39], "600 K": [14, 14, 15, 36], "900 K": [20, 20, 20, 34]}, "third": {"300 K": [7.5, 7.6, 8.0, 37], "600 K": [11, 11, 12, 35], "900 K": [14, 14, 15, 32]}}, "undoped_seebeck_coefficient_microvolt_per_K": {"300 K": -7, "600 K": -14, "900 K": -13}, "undoped_seebeck_coefficient_with_scattering_by_density_of_states_microvolt_per_K": {"300 K": -1, "600 K": 4, "900 K": 12}, "undoped_seebeck_coefficient_by_axis_microvolt_per_K": {"best conducting": {"300 K": -9, "600 K": -13, "900 K": -8}, "second": {"300 K": 1, "600 K": 6, "900 K": 22}, "third": {"300 K": -14, "600 K": -43, "900 K": -67}}, "undoped_conductivity_over_relaxation_time_1e18_per_ohm_m_s": {"300 K": 10, "600 K": 14, "900 K": 19}, "undoped_conductivity_over_relaxation_time_by_axis_1e18_per_ohm_m_s": {"best conducting": {"300 K": 12, "600 K": 17, "900 K": 23}, "second": {"300 K": 10, "600 K": 14, "900 K": 20}, "third": {"300 K": 7.5, "600 K": 11, "900 K": 14}}, "undoped_carriers_of_each_sign_per_cm3": {"300 K": 8.3e+19, "600 K": 1.3e+20, "900 K": 2e+20}, "fermi_level_above_the_conduction_band_bottom_eV": {"300 K": [0.13, 0.13, 0.16, 0.37], "600 K": [0.13, 0.13, 0.16, 0.35], "900 K": [0.12, 0.12, 0.15, 0.32]}, "conductivity_mass_in_electron_masses": {"300 K": [0.41, 0.41, 0.44, 0.63], "600 K": [0.47, 0.47, 0.49, 0.68], "900 K": [0.56, 0.56, 0.58, 0.77]}, "seebeck_mass_in_electron_masses": {"300 K": [0.75, 0.76, 0.86, 1.3], "600 K": [0.89, 0.9, 0.94, 1.2], "900 K": [1.0, 1.0, 1.1, 1.2]}, "highest_power_factor_over_relaxation_time_1e10_W_per_m_K2_s": {"300 K": 6.6, "600 K": 20, "900 K": 29}, "doping_at_that_power_factor_per_cm3": {"300 K": 7e+20, "600 K": 8e+20, "900 K": 1e+21}, "seebeck_coefficient_at_that_power_factor_microvolt_per_K": {"300 K": -44, "600 K": -75, "900 K": -87}, "overlap_of_these_bands_eV": 0.2}, "ground_state": {"method": "r²SCAN+rVV10", "program": "dft", "energy_above_hull_meV_per_atom": 64, "magnetic_order": "none"}, "notes_on_the_results": {"notes": ["The bands are r²SCAN's, corrected by a fit to HSE06's own levels at 52 k-points. Near the edges the fit misses a point that is left out of it by about 11 meV, on average.", "The bands have an overlap of 0.20 eV, against an overlap of 0.42 eV in r²SCAN with spin–orbit coupling. A narrow gap or an overlap can change much with the method, and these results with it. HSE06 was made self-consistent on a thin k-mesh, which can widen a narrow gap by about 0.05 eV.", "Within 0.3 eV of their bottom, the conduction bands have minima at the zone-boundary point k = (0.5, 0.5, −0.5) (one valley), at the zone-boundary point k = (0.5, 0.5, −0.5) (one valley, 0.16 eV higher) and at a point near k = (0.25, 0, 0.38) (2 valleys, 0.28 eV higher). Here k is in the reciprocal axes of the conventional cell. Valleys with a barrier of under 15 meV between them count as one.", "If the real crystal has a gap, even HSE06 may leave it too narrow or closed, since the structure was relaxed without one, which can move the bonds that set it.", "The undoped crystal's own electrons and holes change the coefficient by 10 μV/K or more up to 10²⁰ per cm³ at 300 K, up to 10²⁰ at 600 K and up to 10²¹ at 900 K, and the second set's often at heavier doping and lower temperature too. Those values hang on the overlap, and on giving electrons and holes the same relaxation time.", "The undoped values hang on the overlap, and the coefficient above all on the assumption that electrons and holes have the same relaxation time. At 600 and 900 K the two sets disagree even in its sign, so the bands alone don't settle it.", "The highest power factor is sought among the dopings of 10¹⁷ to 10²¹ per cm³ that give the coefficient the carriers' own sign, and leave the Fermi level within 0.5 eV of the overlap. At 900 K it is still rising at one of those limits. At 300, 600 and 900 K its coefficient is under 100 μV/K in size, so the carriers' own conduction of heat would leave a poor thermoelectric."]}, "run_times": {"this_property": ["r²SCAN single point (10 atoms, 48 k-points): 9 s on 4 vCPUs (AMD EPYC).", "r²SCAN single point (10 atoms, 392 k-points): 13 s on 16 vCPUs (AMD EPYC).", "r²SCAN single point with band energies, 2 runs (10 atoms, 210 k-points): 11 s (bands at 22 k-points) and 15 s (bands at 286 k-points) on 16 vCPUs (AMD EPYC).", "r²SCAN single point with band energies (10 atoms, 210 k-points, bands at 9 k-points): 23 s on 4 vCPUs (AMD EPYC).", "r²SCAN+SOC single point with band energies, 16 runs (10 atoms, 240 k-points): from 33 s (bands at 10 k-points) to 63 s (bands at 87 k-points) on 16 vCPUs (AMD EPYC), summing to 14 min.", "Gaussian-process model of a hybrid's correction to the bands, 4 runs: 1 to 2 s each on 4 vCPUs (AMD EPYC), summing to 6 s.", "HSE06+SOC single point with band energies, 3 runs (10 atoms, 16 k-points, light settings): from 2.1 min (bands at 12 k-points) to 2.5 min (bands at 18 k-points) on 16 vCPUs (AMD EPYC), summing to 6.8 min.", "BoltzTraP2, band interpolation and Boltzmann transport (10 atoms, 7 bands, 772 irreducible k-points): 27 s on 4 vCPUs (AMD EPYC).", "BoltzTraP2, band interpolation and search for valleys (10 atoms, 7 bands, 772 irreducible k-points): 24 s on 4 vCPUs (AMD EPYC).", "Together these used 5.8 vCPU-hours."]}}